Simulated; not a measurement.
{"formula": "Rb4CeO4", "space_group": "P-1", "property": "relaxed structure and formation energy", "method": {"name": "r²SCAN", "program": "dft", "known_error": "On oxides and halides in our tests, it missed measured formation enthalpies by 0.07 eV per atom and volumes by 1% on average. Its competing phases and elements may have used any of our builds. Put on one zero, their energies agreed within 0.13 meV per atom in nine of ten, but about one magnetic run in fifty ended in another state."}, "notes": ["A learned potential took the relaxation's first steps, and DFT finished it. No distortion of lower symmetry was looked for, except any that an order of spins or orbitals brings, so the crystal may be unstable against one.", "The hull is built from a list of measured and predicted phases of these elements, in the same method. Most of those were relaxed by a learned potential and then loosely by DFT, which in a few left the potential's cell as it was.", "A label such as Rb1 counts that element's sites, in the structure's order.", "The formation energy is relative to bcc Rb, fcc Ce and O₂ molecules.", "The gap in r²SCAN is typically 20 to 30% too narrow, by our tests."], "caution": "Some of these results are doubtful; see the notes after them.", "structure": {"cell": {"a": 6.949, "b": 6.97, "c": 10.454, "alpha": 79.36, "beta": 71.59, "gamma": 67.11}, "sites": [["Rb", "2i", 0.0119, 0.2724, 0.4419], ["Rb", "2i", 0.0953, 0.7334, 0.1784], ["Rb", "2i", 0.2544, 0.2342, 0.0234], ["Rb", "2i", 0.4587, 0.2226, 0.6117], ["Ce", "2i", 0.3473, 0.7155, 0.7592], ["O", "2i", 0.1542, 0.5254, 0.8056], ["O", "2i", 0.2039, 0.9649, 0.6288], ["O", "2i", 0.3421, 0.4619, 0.3614], ["O", "2i", 0.3465, 0.8503, 0.9239]], "relaxed_in": "r²SCAN", "before_relaxation": {"source": "a guess, made by putting other elements into another crystal's structure, and relaxing or resizing it with learned potentials", "space_group": "P-1", "cell": {"a": 6.936, "b": 6.962, "c": 10.441, "alpha": 80.13, "beta": 72, "gamma": 67.5}, "sites": [["Rb", "2i", 0.0114, 0.2719, 0.4426], ["Rb", "2i", 0.1049, 0.7263, 0.1806], ["Rb", "2i", 0.2536, 0.2356, 0.0191], ["Rb", "2i", 0.4573, 0.2267, 0.6101], ["Ce", "2i", 0.3439, 0.7181, 0.7605], ["O", "2i", 0.1506, 0.5279, 0.8036], ["O", "2i", 0.2024, 0.9676, 0.6308], ["O", "2i", 0.3468, 0.4589, 0.362], ["O", "2i", 0.3484, 0.8425, 0.9288]]}}, "values": {"formation_energy_eV_per_atom": -2.072, "energy_above_hull_meV_per_atom": 0, "cohesive_energy_eV_per_atom": 4.11, "band_gap_eV": 2.3, "gap_is_direct": true, "least_direct_gap_eV": 2.3, "density_g_per_cm3": 4.11, "volume_Å3_per_atom": 24.53, "magnetic_order": "none", "dimensions_of_bonding": 3, "is_polar": false, "nearest_neighbours_Å": {"Ce–O": 2.11, "Rb–O": 2.81}, "neighbours": {"Rb1": "5 O at 2.84 to 3.05 Å [distorted RbO₅ square pyramid]", "Rb2": "5 O (4 at 2.86 to 2.90 and 1 at 3.60 Å) and 4 Rb at 3.61 to 3.80 Å [1 more O at 4.25 Å]", "Rb3": "4 O (2 at 2.81, 1 at 2.83 and 1 at 2.88 Å) [RbO₄, with angles of 88 to 126°]", "Rb4": "5 O at 2.90 to 3.11 Å", "Ce": "4 O at 2.11 to 2.14 Å [CeO₄ tetrahedron, angles 104 to 116°]", "O1, O2 and O3": "1 Ce at 2.12 to 2.14 Å and 5 Rb at 2.83 to 3.11 Å", "O4": "1 Ce at 2.11 Å and 4 Rb (2 at 2.81, 1 at 2.86 and 1 at 3.60 Å)"}, "shortest_distances_of_other_pairs_Å": {"Rb–Rb": 3.53, "Rb–Ce": 3.68}, "lowest_mixture_of_other_formulas": [{"formula": "Rb2CeO3", "space_group": "C2/m", "share_of_atoms": 0.667, "formation_energy_eV_per_atom": -2.564, "structure_is_from": "the Materials Project"}, {"formula": "Rb2O", "space_group": "Fm-3m", "share_of_atoms": 0.333, "formation_energy_eV_per_atom": -1.059, "structure_is_from": "the Materials Project"}], "energy_above_that_mixture_meV_per_atom": -10}, "notes_on_the_results": {"notes": ["Learned potentials relaxed some other structures of this formula and put them higher, and DFT didn't calculate them, so one may still be lower. The nearest is in space group C2/m, and is estimated to lie about 25 meV per atom higher.", "The relaxed crystal is itself among the listed phases, one built by analogy with a form of Rb₄TiO₄.", "No moments survive from a start with parallel spins.", "The band gap is direct, at Γ."]}, "run_times": {"relaxation_and_ground_state": ["The learned potential PET-MAD, first guess at the structure, which DFT may not use (18 atoms): 19 s on 4 vCPUs (AMD EPYC).", "r²SCAN single point, 2 runs (18 atoms): 9 s (90 k-points) and 25 s (24 k-points, spin-polarised) on 16 vCPUs.", "r²SCAN relaxation (18 atoms, 24 k-points, 6 steps): 10 s on 16 vCPUs (AMD EPYC).", "r²SCAN single point with band energies, 2 runs (18 atoms, 24 k-points): 6 s (bands at 15 k-points) and 9 s (bands at 113 k-points) on 16 vCPUs (AMD EPYC).", "Together these used 17 vCPU-minutes."]}}